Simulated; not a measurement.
{"formula": "Ti5AuGa2", "space_group": "I4/mcm", "property": "relaxed structure and formation energy", "method": {"name": "r²SCAN", "program": "our DFT code", "known_error": "On alloys and other crystals with few anions or none in our tests, it missed measured formation enthalpies by 0.05 eV per atom and volumes by 1.5% on average. Its competing phases and elements may have used any of our builds. Put on one zero, their energies agreed within 0.13 meV per atom in nine of ten, but about one magnetic run in fifty ended in another state."}, "notes": ["A learned potential took the relaxation's first steps, and DFT finished it. No distortion of lower symmetry was looked for, except any that an order of spins or orbitals brings, so the crystal may be unstable against one.", "The values with spin–orbit coupling rest on a further run, with no atom moved and the spins started along c. All the others leave it out. In our tests on six compounds, our DFT code and VASP differed by 0.01 eV per atom on average in the coupling's effect on the formation energy.", "The hull is built from a list of measured and predicted phases of these elements, in the same method. Most of those were relaxed by a learned potential and then loosely by DFT, which in a few left the potential's cell as it was.", "In our tests the cohesive energies of 22 transition metals missed by 0.4 eV per atom on average, and a compound carries its elements' errors in proportion.", "The states at the Fermi level are averaged over about 0.1 eV.", "A label such as Ti1 counts that element's sites, in the structure's order.", "The formation energy is relative to ω-Ti (lower in r²SCAN than its usual form), fcc Au and α-Ga.", "Our list of phases has no other structure of this formula, so none was compared.", "r²SCAN can give a metal moments that are too large, or that the real one lacks, and can choose the wrong order."], "caution": "Some of these results are doubtful; see the notes after them.", "values": {"formation_energy_eV_per_atom": -0.414, "energy_above_hull_meV_per_atom": 68, "cohesive_energy_eV_per_atom": 4.48, "band_gap_eV": 0.0, "states_at_fermi_level_per_eV_per_atom": 0.63, "unenhanced_sommerfeld_coefficient_mJ_per_K2_per_mol_of_atoms": 1.49, "density_g_per_cm3": 7.14, "volume_Å3_per_atom": 16.74, "magnetic_order": "antiferromagnetic", "kind_of_order_is_decided_in_this_method": true, "net_moment_μB_per_formula_unit": 0.0, "formation_energy_with_spin_orbit_eV_per_atom": -0.432, "band_gap_with_spin_orbit_eV": 0.0, "states_at_fermi_level_with_spin_orbit_per_eV_per_atom": 0.64, "dimensions_of_bonding": 3, "is_polar": false, "nearest_neighbours_Å": {"Ti–Ga": 2.65, "Ti–Au": 2.79}, "neighbours": {"Ti1": "4 Ga at 2.69 Å, 2 Au at 2.79 Å and 8 Ti at 3.14 Å", "Ti2": "3 Ga (1 at 2.65 and 2 at 2.70 Å), 6 Ti at 2.75 to 3.14 Å and 2 Au at 2.81 Å", "Au": "10 Ti (2 at 2.79 and 8 at 2.81 Å)", "Ga": "8 Ti (2 at 2.65, 2 at 2.69 and 4 at 2.70 Å) and 1 Ga at 2.71 Å"}, "shortest_distances_of_other_pairs_Å": {"Au–Ga": 3.87}, "lowest_mixture_of_other_formulas": [{"formula": "Ti5Ga3", "space_group": "I4/mcm", "share_of_atoms": 0.667, "formation_energy_eV_per_atom": -0.507, "structure_is_from": "the Materials Project"}, {"formula": "Ti3Au", "space_group": "Pm-3n", "share_of_atoms": 0.167, "formation_energy_eV_per_atom": -0.387, "structure_is_from": "the Materials Project"}, {"formula": "TiAu", "space_group": "Pmma", "share_of_atoms": 0.167, "formation_energy_eV_per_atom": -0.478, "structure_is_from": "the Materials Project"}], "energy_above_that_mixture_meV_per_atom": 68}, "structure": {"cell": {"a": 6.935, "c": 11.14}, "sites": [["Ti", "4c", 0, 0, 0], ["Ti", "16l", 0.1582, 0.6582, 0.1567], ["Au", "4a", 0, 0, 0.25], ["Ga", "8h", 0.362, 0.862, 0]], "relaxed_in": "r²SCAN", "before_relaxation": {"source": "a calculated one from the Alexandria database", "space_group": "I4/mcm", "cell": {"a": 6.93, "c": 11.254}, "sites": [["Ti", "4c", 0, 0, 0], ["Ti", "16l", 0.1558, 0.6558, 0.1565], ["Au", "4a", 0, 0, 0.25], ["Ga", "8h", 0.3595, 0.8595, 0]]}}, "notes_on_the_results": {"notes": ["In its magnetic order, a distortion strains the crystal by up to 0.2%, which is averaged out in the structure that is given."]}, "run_times": {"relaxation_and_ground_state": ["The learned potential PET-MAD, first guess at the structure, which DFT may not use (16 atoms): 13 s on 4 vCPUs (AMD EPYC).", "Our DFT code, r²SCAN single point, 2 runs (16 atoms): 15 s (200 k-points, light settings) and 21 s (32 k-points, spin-polarised) on 4 vCPUs (Intel Xeon).", "Our DFT code, r²SCAN single point, 59 runs (spin-polarised): from 8 s to 2.6 min (both of those: 16 atoms, 200 k-points, light settings) on 16 vCPUs, summing to 58 min.", "Our DFT code, r²SCAN relaxation, 3 runs (16 atoms, 144 k-points, spin-polarised): from 28 s to 41 s (both of those: 5 steps) on 16 vCPUs, summing to 1.7 min.", "Our DFT code, r²SCAN single point, 9 runs (spin-polarised, light settings): from 64 s to 10 min (both of those: 16 atoms, 200 k-points) on 16 vCPUs, summing to 34 min.", "Our DFT code, r²SCAN single point, 2 runs (spin-polarised, light settings): 10 min (64 atoms, 50 k-points) and 13 min (16 atoms, 200 k-points) on 32 vCPUs.", "Our DFT code, r²SCAN single point, with its SCF unconverged (64 atoms, 50 k-points, spin-polarised, light settings): 10 min on 16 vCPUs (Intel Xeon).", "Our DFT code, r²SCAN relaxation (32 atoms, 72 k-points, spin-polarised, 6 steps): 5.0 min on 16 vCPUs (Intel Xeon).", "Our DFT code, r²SCAN single point with band energies (16 atoms, 300 k-points, bands at 242 k-points, spin-polarised): 90 s on 16 vCPUs (Intel Xeon).", "Our DFT code, r²SCAN single point with density of states (16 atoms, 75 k-points, 600-point k-mesh for the density of states, spin-polarised): 50 s on 16 vCPUs (Intel Xeon).", "Our DFT code, r²SCAN+SOC single point with density of states (16 atoms, 75 k-points, 600-point k-mesh for the density of states): 2.1 min on 16 vCPUs (Intel Xeon).", "Together these used 43 vCPU-hours."]}}